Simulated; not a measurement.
{"property": "formation energy and charge levels of a defect in a 2D semiconductor or insulator", "host": "monolayer MoSi₂N₄ (MoSi₂N₄ type (α₁))", "formula": "MoSi2N4", "defect": "an adatom of Si", "symbol": "Si_ad", "series": ["Adatoms on monolayer MoSi₂N₄, with what is put in changing", "Monolayers with Si as an adatom, with the host changing"], "method": "Plane-wave PAW DFT in our DFT code, on a free-standing monolayer that repeats only in its plane, with no symmetry and no vibrations. r²SCAN+rVV10 made 89 rough relaxations in a cell of 112 sites at one k-point, from different sites, remade bonds, random moves and net spins, and from the lowest neutral shapes among 120 relaxations in the learned potential PET-MAD and in another. r²SCAN+rVV10 relaxed the lowest few at each charge in the main cell of 252 sites at Γ, and HSE06, which has no dispersion here, relaxed the lowest few of those, and each charge's shape at the next. r²SCAN+rVV10 also tried HSE06's lowest. rev-vdW-DF2 relaxed only r²SCAN+rVV10's lowest, or failing that HSE06's. Each of these three functionals has its own lattice, which is held. Forces were brought under 0.025 eV/Å. The charges from −2 to +2 were tried. The screened hybrid is a single point on HSE06's structure. It is r²SCAN with a share of exact exchange that follows the sheet's calculated screening, from 10% at short range to 100% at long range. Spin–orbit coupling is only in the values that name it, which are single points with any moment along the normal. Each listed charge's lowest state in the main cell was tested by our DFT code's search for lower electronic states. A charged cell is corrected to a lone defect by our own form of the dielectric-slab correction (after Komsa and others, Phys. Rev. X 4, 031044), with r²SCAN+rVV10's static polarisabilities and the far atoms' potentials.", "lab_check_and_known_error": "This kind missed its lab check for levels, sites and ionisation energies, and passed it for the type of doping. The levels were measured by tunnelling in Mo and W dichalcogenides on substrates, while these sheets are free, and are themselves uncertain by 0.1 to 0.35 eV. With spin–orbit shifts added, HSE06's one-electron levels missed 21 measured depths by 0.30 eV on average (14% of the gap, against a mark of 10%), mostly by being shallower, and ordered 87% of clearly different pairs rightly. Its charge transition levels missed 12 by 0.29 eV (15%), the screened hybrid's by 0.27 (14%), and both ordered only 55% rightly. HSE06 had the measured type of doping in 24 of 26 cases, and the site, shape or spin in 10 of 14, some of them measured on thicker crystals, and two hosts' ionisation energies missed by 3% on average. Before doubtful measurements were set aside those were 25 of 29, 10 of 15 and, for three hosts, 6%. No formation energy was checked against a measurement. In r²SCAN+rVV10, and mostly in Mo and W dichalcogenides, a cell about twice as large moved formation energies and levels by 0.02 eV on average (under 1% of the mean energy or gap), though a shallow carrier's can move by 0.2. In that functional VASP repeated 49 formation energies to 0.02 eV on average (0.7% of their mean size), and 99 levels to under 0.01 eV (0.3% of the gap). In 59 cases from across this kind, a search with three times the starts found an HSE06 state that was over 0.1 eV lower (4% of a typical gap) at 10 of 195 charges, by up to 0.85 eV, though at none in a Mo or W dichalcogenide.", "definitions": "A defect counts as named while its guests stay near their sites and no other atom leaves its own by most of a bond. Other defects of the same atoms, such as swaps, weren't searched in full. Charge transition levels are thermodynamic, between the lowest shapes and spins found at each charge, and include the weakly screened energy of charging a sheet in vacuum. Of the band gaps, only the screened hybrid's and G₀W₀'s have that energy too, so a level just beyond another method's edge (a negative depth) can be inside a free sheet's gap. The screened hybrid's depths can be a few tenths of an eV too large, as its gap is mostly wider than G₀W₀'s and lacks spin–orbit coupling. A substrate or a dielectric would narrow the gap, and make donors and acceptors shallower. A carrier spreads over the cell if its mean weight on the outer half of the atoms is over 60% of that on all. A charge that is only such a carrier isn't counted, and a method that doesn't hold a charge has no value for its levels. A defect that is positive at mid-gap acts as a donor, and one that is negative as an acceptor, while a neutral one may still be a deep trap. There two charges are given where a level lies within 0.1 eV, and a neutral defect's spread carrier counts as given up. The screening length is 2π times the in-plane polarisability. One-electron levels are Kohn–Sham eigenvalues above that method's valence band, aligned by the far atoms with no charge correction. They're among the ten bands on either side of the last filled one, less those that spread over the cell. Without spin or spin–orbit coupling each holds two electrons. HSE06's solid reservoirs have r²SCAN+rVV10's cells, which are scaled to its own minimum unless they hold layers, chains or molecules. In a limit that is rich in one of the host's elements, the monolayer sets the other's, and no further compound is considered. A method in which the monolayer is unstable against its elements has no such limits. Heights count from the bent sheet, and nearest atoms are in Å from the defect's middle, with z along the normal. Moments are Hirshfeld's. A small v is a vacancy.", "notes": ["In HSE06 the level to the charge +2 lies well inside the valence band, and isn't listed.", "In HSE06 the level to the charge -2 lies well inside the conduction band, and isn't listed."], "host_values": {"lattice_constants_Å": {"HSE06": [2.883], "r²SCAN+rVV10": [2.89], "rev-vdW-DF2": [2.903]}, "bonds_in_HSE06_Å": {"Si–N": [1.73, 1.74], "Mo–N": [2.07]}, "band_gap_eV": {"HSE06": 2.28, "screened hybrid": 2.85, "r²SCAN+rVV10": 1.9, "rev-vdW-DF2": 1.77, "r²SCAN+rVV10 with spin–orbit coupling": 1.9, "G₀W₀ from r²SCAN, on HSE06's structure": 2.65}, "valence_band_from_the_vacuum_eV": {"HSE06": -5.79, "screened hybrid": -6.03, "r²SCAN+rVV10": -5.47, "rev-vdW-DF2": -5.58, "r²SCAN+rVV10 with spin–orbit coupling": -5.47}, "static_screening_length_in_r²SCAN+rVV10_Å": 49.4, "formation_energy_eV_per_formula_unit": {"HSE06": -7.01, "r²SCAN+rVV10": -7.9, "rev-vdW-DF2": -7.17}}, "formation_energy_when_neutral_eV": {"from diamond-structure Si": {"HSE06": 4.07, "r²SCAN+rVV10": 4.0, "rev-vdW-DF2": 3.82}}, "energy_released_as_the_free_neutral_atom_joins_the_sheet_eV": {"HSE06": 0.51, "r²SCAN+rVV10": 0.81, "rev-vdW-DF2": 0.8}, "charge_with_the_Fermi_level_at_mid_gap": {"HSE06": "0", "screened hybrid": "0", "r²SCAN+rVV10": "0", "rev-vdW-DF2": "0"}, "charges_stable_within_the_gap": {"HSE06": [1, 0], "screened hybrid": [1, 0, -1]}, "charge_transition_levels": [{"transition": "(+1/0)", "from_the_vacuum_eV": {"HSE06": -5.03, "screened hybrid": -5.09, "r²SCAN+rVV10": -5.1, "rev-vdW-DF2": -5.15, "r²SCAN+rVV10 with spin–orbit coupling": -5.1}, "above_the_valence_band_eV": {"HSE06": 0.77, "screened hybrid": 0.93, "r²SCAN+rVV10": 0.37, "rev-vdW-DF2": 0.43, "r²SCAN+rVV10 with spin–orbit coupling": 0.37}, "below_the_conduction_band_eV": {"HSE06": 1.52, "screened hybrid": 1.91, "r²SCAN+rVV10": 1.53, "rev-vdW-DF2": 1.33, "r²SCAN+rVV10 with spin–orbit coupling": 1.53}}, {"transition": "(0/-1)", "from_the_vacuum_eV": {"HSE06": -3.41, "screened hybrid": -3.4, "r²SCAN+rVV10": -3.44, "rev-vdW-DF2": -3.75, "r²SCAN+rVV10 with spin–orbit coupling": -3.44}, "above_the_valence_band_eV": {"HSE06": 2.38, "screened hybrid": 2.62, "r²SCAN+rVV10": 2.03, "rev-vdW-DF2": 1.83, "r²SCAN+rVV10 with spin–orbit coupling": 2.03}, "below_the_conduction_band_eV": {"HSE06": -0.1, "screened hybrid": 0.23, "r²SCAN+rVV10": -0.13, "rev-vdW-DF2": -0.07, "r²SCAN+rVV10 with spin–orbit coupling": -0.13}}], "agreement_of_the_methods": "HSE06, r²SCAN+rVV10 and rev-vdW-DF2 agree on the sign of the formation energy from the elements, and span 0.25 eV, or 6% of the largest. HSE06, screened hybrid, r²SCAN+rVV10 and rev-vdW-DF2 agree on its charge at mid-gap. From the vacuum, the 4 functionals' (+1/0) levels span 0.12 eV, or 5% of HSE06's gap. From the vacuum, the 4 functionals' (0/-1) levels span 0.35 eV, or 15% of HSE06's gap.", "states": [{"charge": 1, "method": "HSE06", "net_spin_μB": 1, "structure": "One Si lies 2.01 Å beyond the sheet's outer plane of atoms, in line with a site of N along the normal, with 1 N at 1.93 Å.", "largest_moments_μB": ["Si 0.79"], "Bader_charges_e": ["Si +0.89"], "one_electron_levels_in_the_gap_eV": {"HSE06": ["1.22: up, empty, 83% on Si, 16% on N", "1.50: down, empty, 83% on Si, 16% on N"], "r²SCAN+rVV10 with spin–orbit coupling": ["0.58: empty", "0.76: empty", "1.89: empty"]}, "charge_correction_eV": 1.25, "nearest_atoms": ["Si 0.00 0.00 5.46", "N 0.00 -0.25 3.55", "Si -1.50 0.59 2.92", "Si 1.50 0.59 2.92", "Si 0.00 -1.98 2.93", "N -1.44 2.23 3.47"]}, {"charge": 0, "method": "HSE06", "net_spin_μB": 2, "structure": "One Si lies 2.20 Å beyond the sheet's outer plane of atoms, in line with a site of N along the normal, with 1 N at 2.17 Å.", "largest_moments_μB": ["Si 1.57", "N 0.07", "Si 0.06", "Si 0.06", "Si 0.06"], "Bader_charges_e": ["Si +0.09"], "one_electron_levels_in_the_gap_eV": {"HSE06": ["1.38 (×2): up, filled, 85% on Si, 15% on N"], "r²SCAN+rVV10 with spin–orbit coupling": ["1.32 (×2): filled"]}, "nearest_atoms": ["Si 0.00 0.00 5.67", "N 0.00 0.00 3.50", "Si -1.47 0.85 2.97", "Si 0.00 -1.69 2.97", "Si 1.47 0.85 2.97"], "next_states_found": [{"higher_by_eV": {"HSE06": 0.78}, "net_spin_μB": 0, "structure": "One Si lies 1.90 Å beyond the sheet's outer plane of atoms, with 1 N at 2.00 Å and 1 Si at 2.45 Å."}]}, {"charge": -1, "method": "HSE06", "net_spin_μB": 1, "structure": "One Si lies 1.12 Å outwards from a site of Si, with 3 N at 1.76 (×2) and 1.85 Å and 1 Si at 2.28 Å. From it, that site's other neighbours are 1 N at 2.92 Å. One Si lies 2.31 Å beyond the sheet's outer plane of atoms, in line with a site of N along the normal, with 1 Si at 2.28 Å.", "largest_moments_μB": ["Si 0.75", "Si 0.09"], "Bader_charges_e": ["Si +1.94", "Si +0.44"], "one_electron_levels_in_the_gap_eV": {"HSE06": ["0.29: up, filled, 51% on Mo, 43% on N, 6% on Si", "0.66: up, filled, 85% on Si, 14% on N", "0.30: down, filled, 51% on Mo, 43% on N, 6% on Si"], "r²SCAN+rVV10 with spin–orbit coupling": ["0.30 (×2): filled", "0.63: filled"]}, "charge_correction_eV": 1.19, "nearest_atoms": ["Si -0.45 0.26 4.09", "Si 0.87 -0.50 5.77", "N -0.43 1.94 3.55", "N -1.89 -0.59 3.55", "N -0.41 0.24 1.16", "N 1.09 -0.63 3.59", "Si 1.00 2.71 2.97", "Si -1.85 -2.22 2.97", "Si -1.85 2.72 2.96", "Si -3.28 0.24 2.96", "Si 2.47 0.24 2.96", "Si 1.02 -2.26 2.96"]}], "lowest_neutral_shapes_of_the_search": [{"method": "r²SCAN+rVV10, roughly, in the small cell", "above_the_lowest_eV": 0.0, "net_spin_μB": 2, "structure": "One Si lies 2.20 Å beyond the sheet's outer plane of atoms, in line with a site of N along the normal, with 1 N at 2.15 Å."}, {"method": "r²SCAN+rVV10, roughly, in the small cell", "above_the_lowest_eV": 0.86, "net_spin_μB": 0, "structure": "One Si lies 1.90 Å beyond the sheet's outer plane of atoms, with 1 N at 1.99 Å and 1 Si at 2.44 Å."}], "run_times": ["r²SCAN+rVV10 single point in our DFT code (112 atoms): 21 s on 4 vCPUs (AMD EPYC).", "r²SCAN+rVV10 rough relaxations of the search, up to eight in turn, in our DFT code, 18 runs (113 atoms): 170 to 8,772 s each on 4 vCPUs (AMD EPYC, AMD EPYC 9755, Intel Xeon).", "relaxations with a learned potential, and not DFT (113 atoms): 12 s on one shared H100.", "relaxations with the learned potential PET-MAD, and not DFT (113 atoms): 417 s on 16 vCPUs (AMD EPYC).", "r²SCAN+rVV10 single point in our DFT code, 7 runs (252 to 253 atoms): 46 to 202 s each on 16 vCPUs (AMD EPYC, Intel Xeon 6975P-C).", "r²SCAN+rVV10 relaxation in our DFT code, 5 runs (253 atoms): 187 to 384 s each on 16 vCPUs (AMD EPYC, Intel Xeon).", "HSE06 single point in our DFT code (252 atoms): 15 s on one H200.", "HSE06 relaxation in our DFT code, 15 runs (253 atoms): 21 to 151 s each on one H100.", "HSE06 search for a lower electronic state in our DFT code, 5 runs (253 atoms): 50 to 97 s each on one H100.", "r²SCAN+rVV10 search for a lower electronic state in our DFT code, 5 runs (253 atoms): 460 to 1,753 s each on 16 vCPUs (Intel Xeon).", "screened hybrid single point in our DFT code (252 atoms): 31 s on one H200.", "screened hybrid single point with a search for a lower electronic state in our DFT code, 5 runs (253 atoms): 55 to 233 s each on one H100.", "rev-vdW-DF2 single point in our DFT code (252 atoms): 52 s on 16 vCPUs (AMD EPYC).", "rev-vdW-DF2 relaxation with a search for a lower electronic state in our DFT code, 5 runs (253 atoms): 239 to 827 s each on 16 vCPUs (AMD EPYC, Intel Xeon).", "r²SCAN+rVV10 spin–orbit single point in our DFT code (252 atoms): 25 s on one H200.", "r²SCAN+rVV10 spin–orbit single point with a search for a lower electronic state in our DFT code, 5 runs (253 atoms): 26 to 67 s each on one H100."]}